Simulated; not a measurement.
{"formula": "Na3LaTi2Nb2O12", "space_group": "C2", "property": "band gap", "method": {"name": "HSE06, without phonons or spin–orbit coupling, but for the values that name the coupling", "program": "dft", "known_error": "In our tests on 25 oxides of early transition metals to which it gave 2 to 4 eV, HSE06 missed the measured gap, mostly an edge of absorption, by 0.4 eV on average, and was usually too wide."}, "notes": ["HSE06's band edges were sought on its k-mesh, at points where the ground state's bands lie at or near their edges, and where its own levels pointed to a narrower gap. So a place that symmetry doesn't fix is usually taken from those bands, and is only rough.", "Coordinates of k are in the reciprocal axes of the conventional cell."], "structure": {"cell": {"a": 7.685, "b": 7.943, "c": 7.782, "beta": 90.14}, "sites": [["Na", "2a", 0, 0, 0], ["Na", "2a", 0, 0.4735, 0], ["Na", "2b", 0, 0.4676, 0.5], ["La", "2b", 0, 0.9815, 0.5], ["Ti", "4c", 0.2467, 0.7306, 0.7491], ["Nb", "4c", 0.2466, 0.7341, 0.2391], ["O", "4c", 0.0005, 0.2176, 0.2887], ["O", "4c", 0.0023, 0.7948, 0.7755], ["O", "4c", 0.2179, 0.5023, 0.2571], ["O", "4c", 0.2146, 0.2473, 0.0029], ["O", "4c", 0.2215, 0.5039, 0.7412], ["O", "4c", 0.2173, 0.7581, 0.5015]], "relaxed_in": "r²SCAN", "starting_structure": "a calculated one from the Alexandria database"}, "values": {"band_gap_eV": 3.65, "gap_type": "indirect, but nearly direct", "valence_top_at": "near k = (0.35, 0, 0)", "conduction_bottom_at": "Γ", "least_direct_gap_eV": 3.66, "least_direct_gap_at": "Γ", "band_gap_with_spin_orbit_eV": 3.65}, "ground_state": {"method": "r²SCAN", "program": "dft", "energy_above_hull_meV_per_atom": 16, "band_gap_eV": 2.6, "magnetic_order": "none"}, "notes_on_the_results": {"notes": ["At their nearest, the two edges' k-points lie 0.29 Å⁻¹ apart.", "Spin–orbit coupling doesn't change the gap in r²SCAN on this structure, and so is taken not to change HSE06's."]}, "run_times": {"this_property": ["HSE06 single point with band energies (20 atoms, 45 k-points, bands at 6 k-points): 51 s on 16 vCPUs (Intel Xeon).", "r²SCAN+SOC single point with band energies (20 atoms, 36 k-points, with a search for the band edges over many further k-points): 73 s on 16 vCPUs (Intel Xeon).", "Together these used 33 vCPU-minutes.", "Of these, the runs added for a study of the band edges with spin–orbit coupling (methods run: r²SCAN+SOC) used 19 vCPU-minutes.", "A calculation may also rest on runs that weren't added for it."]}}